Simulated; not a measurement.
{"series": "Substitutes for Zn, and its vacancy, at the 30° Shockley partial (Zn core) in ZnS", "what_changes": "the defect", "about": "These values are gathered from the members' own records, and the series may have further members that aren't given here. A pair of members is compared in the methods that have both. The methods disagree on it if two put it in opposite orders, each by more than any stated margin, and it's otherwise too close to tell if one is within that margin. Signs are counted likewise. A percentage is null where the mean size is within the margin. Agreement between methods doesn't show that they're right.", "quantities": [{"quantity": "the binding energy at the best place found, with the Fermi level at mid-gap unless a note says otherwise, in eV (positive for attraction)", "methods_and_checks": ["Plane-wave PAW DFT, on periodic arrays of dislocations 1 to 4 nm apart. r²SCAN relaxed the structures, and the other methods are single points. This kind of calculation missed its small check against measurements. In Si, r²SCAN binds neutral O 44% and neutral B 90% more strongly than measured, and neutral Au 53% more weakly, though measurements average over sites. A weaker check of sites, mostly against images of nitride alloys, passed with 9 of 10: in eight cases in GaN, AlN and diamond (four from one experiment) r²SCAN puts the solute on the observed side of the core, as its size alone would, and in GaN it picks the dislocation that gathers more Al, but not the one that gathers more Mg. Binding energies in other hosts, and the charge levels, are unchecked."], "members": [{"member": "vacancy", "note": "Its charge is −2 at the core and −2 in the perfect crystal. Its record lists doubts."}, {"member": "Li", "note": "Its charge is −1 at the core and −1 in the perfect crystal. Its record lists doubts."}, {"member": "Na", "note": "Its charge is −1 at the core and −1 in the perfect crystal. Its record lists doubts."}, {"member": "Mg", "r²SCAN": 0.09, "HSE06": 0.08, "dielectric-dependent r²SCAN hybrid": 0.09}, {"member": "Al", "note": "Its charge is +1 at the core and +1 in the perfect crystal. Its record lists doubts."}, {"member": "S", "note": "Its charge is −2 at the core and 0 in the perfect crystal. Its record lists doubts.", "r²SCAN": 2.71, "HSE06": 2.56, "dielectric-dependent r²SCAN hybrid": 2.84}, {"member": "Cu", "note": "Its charge is −1 at the core and −1 in the perfect crystal. Its record lists doubts."}, {"member": "Ga", "note": "Its charge is −1 at the core and +1 in the perfect crystal. Its record lists doubts.", "HSE06": -0.01}, {"member": "Ag", "note": "Its charge is −1 at the core and −1 in the perfect crystal. Its record lists doubts."}, {"member": "Cd", "HSE06": 0.13}, {"member": "In", "note": "Its charge is −1 at the core and +1 in the perfect crystal. Its record lists doubts.", "HSE06": -0.08, "dielectric-dependent r²SCAN hybrid": 0.05}, {"member": "Sn", "note": "Its charge is 0 at the core and +1 in the perfect crystal.", "r²SCAN": 1.58, "HSE06": 1.51, "dielectric-dependent r²SCAN hybrid": 1.6}, {"member": "Hg", "r²SCAN": 0.3, "dielectric-dependent r²SCAN hybrid": 0.29}]}]}